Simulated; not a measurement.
{"step": "AlH2* + CoCl2* → AlH2Cl* + CoCl*", "face": "CoAl(110)", "about": "Part of a network of reactions for the thermal atomic layer deposition of CoAl on itself. The slab was cut from the crystal at rev-vdW-DF2's lattice (a = 2.839 Å), and is 6.2 Å thick, with its lowest 50% of atoms held and Al and Co outermost. It's the face that NiAl and RhAl have lowest in rev-vdW-DF2, and its surface energy is 5% above that of CoAl's own lowest, (210), at the middle of the film's range of chemical potentials. In rev-vdW-DF2's tests of this slab with Cl, CO and an adatom, a finer k-mesh than the energies' moved an energy of adsorption by up to 0.02 eV (0.8%), a wider cell (where the site was the same) by 0.006 eV (0.3%), and more held layers by 0.04 eV (1.9%), where the percentages are of those energies' mean size. The clean slab has no moment in rev-vdW-DF2, but r²SCAN+rVV10 has a magnetic state that is 41 meV an atom lower, which isn't used.", "method": "Plane-wave PAW DFT in our DFT code. rev-vdW-DF2 made the structures and vibrations, from starts that learned potentials proposed, and r²SCAN+rVV10, optB88-vdW and RPBE are single points on those structures. optB88-vdW is close kin to rev-vdW-DF2, so their agreement shows little, and RPBE has no dispersion, so it binds large fragments too weakly. A star marks what is adsorbed. Each fragment is alone in its cell on a clean face, where a film that grows is crowded and rough. Energies are electronic, with no zero-point energy unless they say so. The slab is Al32Co32, with its lowest 32 atoms held, in a cell of 0.91 nm² by 22.5 Å, with a dipole correction. Its k-mesh is 2×2 shifted for structures and 3×3 shifted for energies, which are extrapolated from a Gaussian smearing of 0.2 eV. Each energy had a search for lower electronic states. rev-vdW-DF2's also tested for a magnet, and the other methods have spin only where it found one. Wavenumbers are with the slab held still, so by the reduced mass the stretch of a bond to one of its atoms is too low, by up to about half where that atom is much the lighter. Reactants and products are each at their lowest found, and apart, from runs that aren't among those timed here. For a metal complex that any cycle doses, a whole silane, H2, O2, O3 and N2O, that is only among the forms in which it lands from the gas. Atoms count as bonded within 1.22 times the sum of their covalent radii plus 0.1 Å, and hollows of different stacking aren't told apart.", "search": "The learned potential PET-MAD began 36 scans and 80 guesses with the bonds half made, and refined the lowest, which it also tried at 24 other places. Another learned potential climbed from 32 copies of the lowest tops. DFT tried 4 of the lowest paths, and a lower one may exist. Moves between sites and conformers are taken to be faster than the step. One calculator jumped between all these structures, which is the likely cause of any warning on its trajectory's energy.", "known_errors": ["Against 15 barriers of small molecules on Ru, Rh, Ir and NiAl, derived from measurements (three are those of functionals that match molecular beams, one of them RPBE), the mean absolute error was 0.41 eV (46% of the mean size) in rev-vdW-DF2, 0.50 (55%) in r²SCAN+rVV10, 0.35 (39%) in optB88-vdW and 0.16 (18%) in RPBE. On average rev-vdW-DF2 put the 7 from the gas 0.56 eV (77%) too low, the 5 splittings on the surface 0.29 eV (31%) too low and the 3 recombinations 0.28 eV (22%) too high. In rev-vdW-DF2, 29 differences between them of over 0.2 eV (0.87 on average) were 58% off, and 86% had the right sign. So rev-vdW-DF2 missed our pass mark (0.2 eV and 25%, with differences under 50% off and 85% right in sign). RPBE met it. Trends between faces are barely tested. No measured case had a halogen, a precursor or a large ligand, or was on Mo or a silicide.", "In all 26 whole reactions that were checked against tabulated enthalpies (of metal halides, carbonyls and RuO₄), all four methods put the way from the gaseous precursor to the film too far uphill, by a mean 1.6 to 1.9 eV a molecule (47% to 57% of the mean size). Their spread doesn't show this error, and how it's shared among the steps is unknown.", "A random 162 steps were searched again on PET-MAD alone, about three times as hard and from another seed. In rev-vdW-DF2 its top was over 0.1 eV lower (about 14% of a typical barrier) in 24, and that much higher in 11. Only 10 of the lower ones were converged saddles that lead to the products, and those were at most 0.5 eV lower.", "As a test of the program alone, VASP made r²SCAN+rVV10 single points on the same structures for 1099 steps of smaller fragments without spin. Its barriers differed from our DFT code's by a mean 0.004 eV (0.6% of their mean size), and by at most 0.03."], "outcome": "The top is a saddle that was converged on DFT's forces, with a negative curvature along its mode. DFT relaxations from its two sides gave the structures before and after it. Those could stop at 0.05 eV/Å, so either may be a shelf and no true minimum. It's the highest point of a path of several stages, not all of which DFT followed.", "top_above_the_reactants_eV": {"rev-vdW-DF2": 0.04, "optB88-vdW": -0.07, "RPBE": -0.28}, "reaction_energy_eV": {"rev-vdW-DF2": -1.03, "optB88-vdW": -1.03, "RPBE": -1.56, "signs": "agree"}, "rates": {"about": "By transition-state theory, at kT/h over the highest in free energy of the top and the two sides, with no tunnelling, diffusion or count of equivalent paths. Where two fragments meet, a constant is per site, and is to be multiplied by both coverages. The adsorbate's atoms vibrate harmonically on a rigid slab, with imaginary modes and those under 50 cm⁻¹ raised to that, which understates the entropy of what is loosely bound.", "°C": [200, 300, 400], "forward": {"rev-vdW-DF2_zero_point_change_to_the_top_eV": -0.02, "rev-vdW-DF2_prefactor_over_the_top_at_300_°C_per_s": "5.5e+12", "log10_rate_constant_per_s": {"rev-vdW-DF2": [12.4, 12.5, 12.6], "r²SCAN+rVV10": [9.6, 10.1, 10.5], "optB88-vdW": [13.0, 13.1, 13.1], "RPBE": [13.0, 13.1, 13.1], "range": [3.4, 3.0, 2.6], "range_without_RPBE": [3.4, 3.0, 2.6]}}, "backward": {"rev-vdW-DF2_zero_point_change_to_the_top_eV": 0.01, "rev-vdW-DF2_prefactor_over_the_top_at_300_°C_per_s": "5.5e+11", "log10_rate_constant_per_s": {"rev-vdW-DF2": [0.2, 2.2, 3.6], "r²SCAN+rVV10": [-1.9, 0.5, 2.1], "optB88-vdW": [0.8, 2.8, 4.2], "RPBE": [-4.9, -1.9, 0.2], "range": [5.7, 4.7, 4.0], "range_without_RPBE": [2.7, 2.3, 2.1]}}}, "in_rev-vdW-DF2": {"apart": {"AlH2*": "Al to 2 Al and 2 Co; H to 1 Co", "CoCl2*": "Co to 2 Al and 2 Co; Cl to 1 Co (×2)", "AlH2Cl*": "Al to 2 Al and 2 Co; H to 1 Co (×2)", "CoCl*": "Co to 2 Al and 2 Co"}, "along_the_path": {"before": {"eV_against_the_top_on_the_structures_mesh": 0.0, "parting_Co4–Cl5_Å": 2.52, "forming_Al1–Cl5_Å": 2.36, "bonded": "Al to 2 Al and 2 Co; H to 1 Co; Co to 2 Al and 2 Co; Cl to 1 Al"}, "top": {"eV_against_the_top_on_the_structures_mesh": 0.0, "parting_Co4–Cl5_Å": 2.63, "forming_Al1–Cl5_Å": 2.35, "bonded": "Al to 2 Al and 2 Co; H to 1 Co; Co to 2 Al and 2 Co; Cl to 1 Al"}, "after": {"eV_against_the_top_on_the_structures_mesh": -0.22, "parting_Co4–Cl5_Å": 3.72, "forming_Al1–Cl5_Å": 2.26, "bonded": "Al to 2 Al and 2 Co; H to 1 Co; Co to 2 Al and 2 Co; Cl to 1 Al"}}, "at_the_top": {"bonds_to_the_slab_Å": {"Al1–Co(s)": [2.41, 2.56], "Al1–Al(s)": [2.75, 3.0], "H2–Co(s)": [1.53], "Co4–Co(s)": [2.2, 2.34], "Co4–Al(s)": [2.49, 2.61], "Cl6–Al(s)": [2.43]}, "own_bonds_Å": {"Al1–H2": 1.96, "Al1–H3": 1.58, "Al1–Cl5": 2.35, "Co4–Cl5": 2.63, "Co4–Cl6": 2.25}, "bader_charge_e": -0.62, "bader_charges_e": {"Al1": 1.87, "H2": -0.38, "H3": -0.68, "Co4": -0.0, "Cl5": -0.76, "Cl6": -0.67}, "work_function_eV": {"clean": 5.0, "with_it": 5.52}, "d_band_centre_of_the_bonded_atoms_when_clean_eV": -0.72, "moment_of_the_cell_μB": 3.43, "largest_move_of_a_slab_atom_Å": 0.44, "wavenumbers_cm-1": "26i 62 73 102 118 127 139 143 208 261 278 294 302 428 553 631 1762 1882", "structure_Å": "Al1 0.00 0.00 1.92; H2 -0.85 -1.65 1.29; H3 0.82 -0.35 3.23; Co4 -4.34 0.11 1.59; Cl5 -2.07 0.71 2.78; Cl6 -5.87 1.23 2.80; Al(s) -1.41 1.24 -0.08; Al(s) 1.97 -1.13 -0.04; Co(s) 1.04 1.15 -0.12; Co(s) -0.53 -1.17 -0.12; Al(s) -6.38 1.23 0.42; Al(s) -2.95 -1.17 -0.04; Co(s) -3.85 1.21 -0.24; Co(s) -5.42 -1.07 -0.13"}}, "notes": ["In optB88-vdW, RPBE the top lies below the reactants or the products, so the barrier is only the rise to the higher of those."], "doubts": ["Some of these results are doubtful; see the notes after them."], "notes_on_the_results": {"doubts": ["CoCl2* has a moment, but r²SCAN+rVV10 would make the whole slab a magnet. So that method ran without spin, and its energy includes rev-vdW-DF2's change with spin, of -0.02 eV.", "CoCl* has a moment, but r²SCAN+rVV10 would make the whole slab a magnet. So that method ran without spin, and its energy includes rev-vdW-DF2's change with spin, of -0.49 eV.", "CoCl* had the program's warning on its electronic state: lower energy magnetic state.", "The top has a moment, but r²SCAN+rVV10 would make the whole slab a magnet. So that method ran without spin, and its energy includes rev-vdW-DF2's change with spin, of -0.52 eV."]}, "run_times": ["a search for a fragment's poses with the learned potential PET-MAD (67 atoms): 166 s on 16 vCPUs (AMD EPYC).", "a search for a step's saddles with the learned potential PET-MAD (70 atoms): 3,416 s on 16 vCPUs (AMD EPYC).", "rev-vdW-DF2 search for a saddle and its ends in our DFT code, with the learned potential PET-MAD choosing the steps, 2 runs (70 atoms): 647 to 2,167 s each on 16 vCPUs (AMD EPYC).", "rev-vdW-DF2 relaxation of a slab in our DFT code (64 atoms): 17 s on 16 vCPUs (AMD EPYC).", "rev-vdW-DF2 single point on a slab in our DFT code, with a search for lower electronic states, 4 runs (64 to 70 atoms): 11 to 433 s each on 16 vCPUs (AMD EPYC).", "r²SCAN+rVV10 single point on a slab in our DFT code, with a search for lower electronic states, 2 runs (64 to 70 atoms): 62 to 95 s each on 16 vCPUs (AMD EPYC).", "optB88-vdW single point on a slab in our DFT code, with a search for lower electronic states, 2 runs (64 to 70 atoms): 23 to 429 s each on 16 vCPUs (AMD EPYC).", "RPBE single point on a slab in our DFT code, with a search for lower electronic states, 2 runs (64 to 70 atoms): 15 to 821 s each on 16 vCPUs (AMD EPYC).", "searches for saddles and their ends with a learned potential, and not DFT (70 atoms): 18 s on one shared H100.", "rev-vdW-DF2 force constants of an adsorbate by finite differences in our DFT code (70 atoms): 759 s on 16 vCPUs (AMD EPYC)."]}